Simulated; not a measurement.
{"material": "C2/m CuAl(11-2) on Fd-3m LaNi₂(110)", "family": "joints between two conductors", "design": {"substrate": "LaNi2", "film": "CuAl", "fit": 1}, "method": "One abrupt interface between two stoichiometric slabs in vacuum, at 0 K, with the film strained to the substrate. Indices are on the axes of each space group's standard setting. Each crystal was relaxed beforehand in r²SCAN+rVV10 in VASP. The learned potential PET-MAD ranked its faces and endings, and with D3 chose the arrangement, and but for magnetic metals and some other magnets set the film's thinning and inner displacements and each slab's far face, which DFT holds as they are. r²SCAN+rVV10 in our DFT code (PAW, 480 eV, dipole correction) relaxed up to 6 Å on each side of the interface, and the same atoms of each slab alone, for up to three pairs of endings. The values are those of the pair with the highest work of separation less the cost of its two cuts, which is the potential's less what the bare slabs gain in DFT.", "check_against_measurements": {"summary": "The works were compared with published values for 30 pairs. The 6 pairs of solid elements, whose values rest on estimated surface energies, were 0.27 J/m² off (root mean square), but the 24 of a metal on a carbide, nitride or boride, mostly measured as liquid drops and then raised by 28% (the median by which the solid metals' calculated surface energies exceed their liquids' measured surface tensions), were 1.3 J/m² too high on average, and their differences hardly beat predicting none (1.15 against 1.26 J/m²). The work functions of 41 faces, nearly all of elements, were 0.31 eV off, and 0.11 eV too low on average. Works between other compounds, and the distance, are unchecked. About a fifth of the library was added after this comparison: most of its magnets, ordered alloys and semimetals, every crystal of over 24 atoms, and those with Pr, Nd or a noble gas.", "properties": {"work of separation": {"bar": "missed, with an error in a change of 1.18 J/m², against a bar of 0.45 and 1.44 for predicting no change", "least_change_taken_as_resolved": "1.45 J/m²"}, "contact potential": {"bar": "missed, with an error in a change of 0.41 eV, against a bar of 0.30 and 0.82 for predicting no change", "least_change_taken_as_resolved": "0.45 eV"}}}, "warnings": ["Nothing tests how far the two crystals would react in time, or whether this interface could be grown. Other faces, endings or oxygen contents can give very different values."], "caution": "Some of these results are doubtful; see the notes after them.", "substrate": {"formula": "LaNi2", "space_group": "Fd-3m", "lattice_lengths_A": [7.277, 7.277, 7.277], "face": "(110)", "cells_in_the_ending": 1, "outer_planes_before_relaxing": "Ni₂, La₂Ni₂ at 1.3 Å, Ni₂ at 2.6 Å", "on_the_relaxed_bare_face": "each element's outermost atom lies at a depth of 0.0 Å for La and 1.3 Å for Ni", "bare_work_function_eV": 2.78}, "film": {"formula": "CuAl", "space_group": "C2/m", "lattice_lengths_A": [11.932, 4.062, 6.834], "face": "(11-2)", "cells_in_the_ending": 1, "outer_planes_before_relaxing": "CuAl, CuAl₂ at 0.6 Å, CuAl at 0.9 Å, CuAl at 1.4 Å", "on_the_relaxed_bare_face": "each element's outermost atom lies at a depth of 0.0 Å for Cu and 0.2 Å for Al", "note": "The lattice lengths are the unstrained crystal's, and the bare levels the strained film's.", "bare_work_function_eV": 4.39}, "fit": "2 cells of CuAl(11-2) on 3 of LaNi₂(110), with [132] along [1-1-2], in 112.3 Å² and 190 atoms; the film is strained by +4.4% and +0.0% in the plane and −1.5% along its normal", "values": {"work_of_separation_J_per_m2": 3.04, "shortest_distance_across_A": 2.27, "contact_potential_eV": 1.61}, "standard_errors": {}, "definitions": {"work_of_separation_J_per_m2": "The energy to part the interface into two relaxed slabs, with the film still strained.", "shortest_distance_across_A": "The shortest distance between an atom of the substrate and one of the film.", "contact_potential_eV": "The film's work function less the substrate's, on the bare faces that join."}, "search": ["the learned potential PET-MAD, with D3's dispersion, relaxed 96 placings of 6 pairs of endings, and has a work of separation of 3.37 J/m² for this one", "LaNi₂ ends, before relaxing and in one cell of its face, in Ni₂, La₂Ni₂ at 1.3 Å, Ni₂ at 2.6 Å", "CuAl ends, before relaxing and in one cell of its face, in CuAl, CuAl₂ at 0.6 Å, CuAl at 0.9 Å, CuAl at 1.4 Å"], "other_endings": ["in the same DFT with CuAl ending in Cu, Cu at 0.6 Å, CuAl at 1.1 Å, CuAl₂ at 1.7 Å, which ranks 0.10 J/m² behind: contact potential +1.50 eV and work of separation 3.10 J/m², with a bare work function of 4.29 eV for CuAl and Cu–Ni nearest across (its joined cell's furthest atom, of Cu, moved 1.23 Å; less sure, for a rearranged joined cell and a rearranged bare slab)", "in the same DFT with CuAl ending in Cu, CuAl at 0.6 Å, CuAl₂ at 1.1 Å, CuAl at 1.5 Å, which ranks 0.11 J/m² behind: contact potential +1.61 eV and work of separation 2.93 J/m², with a bare work function of 4.39 eV for CuAl and Al–Ni nearest across (its joined cell's furthest atom, of Cu, moved 2.06 Å; less sure, for a rearranged joined cell and a rearranged bare slab)"], "bonding": "shortest distance across 2.27 Å (Al–Ni, the film's atom first); contacts within 1.17 times their covalent radii and 0.7 Å of both atoms' shortest: Al–Ni 15.1 per nm² at 2.27–2.71 Å, Cu–Ni 13.4 per nm² at 2.38–2.91 Å, Cu–La 7.1 per nm² at 2.96–3.73 Å, Al–La 3.6 per nm² at 3.03–3.27 Å", "structure": {"cell_A": [[5.145, 7.277, 0.0], [-10.291, 7.277, 0.0], [0.0, 0.0, 38.4]], "symbols": "La La Ni Ni Ni Ni La La Ni Ni Ni Ni La La Ni Ni Ni Ni La La Ni Ni Ni Ni La La Ni Ni Ni Ni La La Ni Ni Ni Ni La La Ni Ni Ni Ni La La Ni Ni Ni Ni La La Ni Ni Ni Ni La La Ni Ni Ni Ni La La Ni Ni Ni Ni La La Ni Ni Ni Ni La La Ni Ni Ni Ni La La Ni Ni Ni Ni La La Ni Ni Ni Ni Cu Cu Al Al Cu Al Cu Al Al Cu Cu Cu Al Al Cu Al Cu Al Al Cu Cu Cu Al Al Cu Al Cu Al Al Cu Cu Cu Al Al Cu Al Cu Al Al Cu Cu Cu Al Al Cu Al Cu Al Al Cu Cu Cu Al Al Cu Al Cu Al Al Cu Cu Cu Al Al Cu Al Cu Al Al Cu Cu Cu Al Al Cu Al Cu Al Al Cu Cu Cu Al Al Cu Al Cu Al Al Cu Cu Cu Al Al Cu Al Cu Al Al Cu", "substrate_atoms": 90, "positions_from_the_learned_potential_A": [[-5.14, 13.07, 7.28], [-2.56, 10.59, 7.29], [-1.28, 8.18, 7.82], [-3.85, 8.19, 7.82], [-7.71, 6.25, 8.74], [-5.14, 10.12, 8.74], [-2.56, 9.14, 10.16], [-5.13, 7.23, 10.16], [-3.86, 11.82, 9.93], [-6.43, 4.55, 9.93], [-5.14, 10.05, 11.35], [-7.71, 6.32, 11.36], [-5.15, 12.73, 12.64], [-2.57, 10.92, 12.64], [-1.29, 8.19, 12.64], [-3.86, 8.19, 12.64], [-7.71, 6.35, 13.9], [-5.11, 10.04, 13.91], [-2.51, 9.12, 15.22], [-5.13, 7.4, 15.07], [-3.83, 11.81, 15.26], [-1.32, 11.8, 15.22], [-5.08, 10.1, 16.5], [-7.79, 6.44, 16.42], [-4.86, 12.74, 18.12], [-2.29, 10.34, 18.13], [-1.29, 8.0, 17.86], [-3.96, 8.21, 17.72], [-8.01, 7.15, 18.97], [-5.15, 9.88, 19.16], [0.01, 5.8, 7.28], [-7.71, 10.59, 7.29], [-6.43, 8.18, 7.82], [-9.0, 8.19, 7.82], [2.58, 6.25, 8.74], [0.01, 2.84, 8.74], [-7.7, 9.14, 10.16], [-5.13, 14.51, 10.16], [1.29, 4.55, 9.93], [-6.43, 11.83, 9.93], [0.01, 2.77, 11.35], [2.58, 6.32, 11.36], [-0.0, 5.46, 12.64], [-7.72, 10.92, 12.64], [-6.43, 8.19, 12.64], [-9.0, 8.19, 12.64], [2.58, 6.36, 13.89], [-0.03, 2.74, 13.83], [-7.77, 9.15, 15.12], [-5.19, 14.43, 15.23], [1.26, 4.56, 15.18], [-6.41, 11.78, 15.21], [-0.12, 2.87, 16.27], [2.64, 6.2, 16.43], [-0.16, 5.62, 18.13], [-7.71, 10.72, 17.89], [-6.42, 8.32, 17.61], [-9.17, 8.4, 17.45], [2.78, 6.15, 18.87], [-0.28, 2.9, 18.59], [-5.14, 5.8, 7.28], [-2.56, 3.31, 7.29], [3.87, 8.18, 7.82], [1.29, 8.19, 7.82], [-2.56, 6.25, 8.74], [0.01, 10.12, 8.74], [-2.56, 1.86, 10.16], [0.01, 7.23, 10.16], [-3.86, 4.55, 9.93], [-1.28, 4.55, 9.93], [0.01, 10.05, 11.35], [-2.57, 6.32, 11.36], [-5.15, 5.46, 12.64], [-2.57, 3.64, 12.64], [3.86, 8.19, 12.64], [1.29, 8.19, 12.64], [-2.6, 6.38, 13.89], [0.01, 9.98, 13.92], [-2.54, 1.85, 15.3], [0.05, 7.18, 15.27], [-3.9, 4.54, 15.2], [-1.36, 4.62, 15.2], [0.03, 9.93, 16.49], [-2.67, 6.35, 16.43], [-5.5, 5.72, 17.61], [-2.98, 3.68, 18.03], [3.87, 8.1, 17.7], [1.46, 7.91, 17.75], [-2.91, 6.42, 18.88], [0.4, 9.04, 19.41], [-8.09, 7.49, 31.12], [-0.22, 10.99, 30.92], [-1.17, 8.58, 30.63], [-4.08, 5.93, 30.82], [-3.61, 8.42, 30.54], [-2.58, 10.82, 30.56], [-6.58, 5.78, 30.25], [-6.05, 8.36, 30.3], [-3.95, 13.05, 29.76], [-4.79, 10.5, 29.73], [-2.17, 6.77, 29.26], [-4.65, 6.9, 28.6], [-5.55, 4.36, 28.49], [-3.13, 8.98, 28.22], [-2.97, 11.58, 28.09], [-6.99, 6.76, 28.02], [-5.8, 9.07, 27.8], [-0.48, 8.03, 27.71], [-3.22, 5.47, 27.3], [1.05, 10.11, 27.24], [-1.48, 10.11, 26.7], [-4.0, 10.13, 26.17], [-4.88, 7.53, 26.13], [-2.46, 12.21, 25.75], [-7.47, 7.53, 25.64], [-6.28, 9.93, 25.49], [0.06, 8.69, 25.34], [-4.95, 4.01, 25.22], [-2.56, 8.66, 24.87], [-3.43, 6.1, 24.78], [-5.92, 6.13, 24.29], [-8.48, 6.14, 23.77], [-4.2, 10.72, 23.69], [-6.99, 8.17, 23.22], [-1.65, 7.15, 23.16], [-0.47, 9.45, 23.04], [-4.41, 4.62, 22.85], [-4.27, 7.21, 22.66], [-1.81, 11.91, 22.62], [-2.76, 9.28, 22.36], [-5.31, 9.38, 21.82], [-2.49, 5.63, 21.18], [-8.72, 6.55, 21.26], [-1.29, 7.83, 20.54], [-0.92, 10.48, 20.87], [-4.72, 5.39, 20.5], [-3.74, 8.11, 20.34], [-3.7, 10.95, 20.8], [-6.14, 7.8, 20.11], [-7.09, 5.28, 20.15], [-2.95, 3.86, 31.12], [4.93, 7.35, 30.92], [-6.32, 12.22, 30.63], [1.07, 2.29, 30.82], [1.54, 4.78, 30.54], [2.57, 7.18, 30.56], [-1.43, 2.14, 30.25], [-0.9, 4.72, 30.3], [1.19, 9.41, 29.76], [0.35, 6.86, 29.73], [-7.32, 10.41, 29.26], [0.49, 3.26, 28.6], [-0.41, 0.72, 28.49], [2.01, 5.34, 28.22], [2.18, 7.94, 28.09], [-1.85, 3.13, 28.02], [-0.65, 5.43, 27.8], [-5.62, 11.66, 27.71], [-8.37, 9.11, 27.3], [-4.1, 13.75, 27.24], [3.67, 6.47, 26.7], [1.15, 6.5, 26.17], [0.27, 3.89, 26.13], [2.68, 8.58, 25.75], [-2.33, 3.89, 25.64], [-1.13, 6.29, 25.49], [-5.09, 12.33, 25.34], [0.19, 0.37, 25.22], [2.58, 5.04, 24.88], [1.72, 2.43, 24.8], [-0.78, 2.46, 24.26], [-3.34, 2.46, 23.76], [0.95, 7.12, 23.68], [-1.82, 4.54, 23.29], [-6.8, 10.79, 23.2], [-5.6, 13.09, 23.02], [0.67, 0.99, 22.76], [0.92, 3.59, 22.76], [3.3, 8.3, 22.48], [2.37, 5.68, 22.39], [-0.12, 5.76, 21.81], [-7.84, 9.4, 21.19], [-3.59, 2.88, 21.26], [-6.42, 11.5, 20.7], [4.15, 6.71, 20.84], [0.47, 1.21, 19.9], [1.39, 4.36, 20.42], [1.44, 7.16, 20.53], [-0.99, 3.68, 20.7], [-2.05, 1.53, 19.94]], "relaxed_positions_A": [[-5.14, 13.07, 7.28], [-2.56, 10.59, 7.29], [-1.28, 8.18, 7.82], [-3.85, 8.19, 7.82], [-7.71, 6.25, 8.74], [-5.14, 10.12, 8.74], [-2.56, 9.14, 10.16], [-5.13, 7.23, 10.16], [-3.86, 11.82, 9.93], [-6.43, 4.55, 9.93], [-5.14, 10.05, 11.35], [-7.71, 6.32, 11.36], [-5.15, 12.73, 12.64], [-2.57, 10.92, 12.64], [-1.29, 8.19, 12.64], [-3.86, 8.19, 12.64], [-7.71, 6.36, 13.91], [-5.11, 10.03, 13.92], [-2.51, 9.16, 15.27], [-5.11, 7.39, 15.09], [-3.84, 11.81, 15.27], [-1.32, 11.8, 15.24], [-5.1, 10.08, 16.52], [-7.79, 6.42, 16.43], [-4.86, 12.7, 18.15], [-2.28, 10.3, 18.24], [-1.3, 7.99, 17.88], [-3.96, 8.18, 17.78], [-8.03, 7.09, 19.01], [-5.16, 9.86, 19.22], [0.01, 5.8, 7.28], [-7.71, 10.59, 7.29], [-6.43, 8.18, 7.82], [-9.0, 8.19, 7.82], [2.58, 6.25, 8.74], [0.01, 2.84, 8.74], [-7.7, 9.14, 10.16], [-5.13, 14.51, 10.16], [1.29, 4.55, 9.93], [-6.43, 11.83, 9.93], [0.01, 2.77, 11.35], [2.58, 6.32, 11.36], [0.0, 5.46, 12.64], [-7.72, 10.92, 12.64], [-6.43, 8.19, 12.64], [-9.0, 8.19, 12.64], [2.58, 6.36, 13.9], [-0.03, 2.73, 13.84], [-7.78, 9.13, 15.13], [-5.21, 14.43, 15.25], [1.27, 4.55, 15.18], [-6.41, 11.77, 15.21], [-0.09, 2.88, 16.28], [2.63, 6.2, 16.43], [-0.16, 5.66, 18.16], [-7.71, 10.75, 17.89], [-6.44, 8.32, 17.66], [-9.13, 8.39, 17.49], [2.79, 6.21, 18.89], [-0.29, 2.88, 18.6], [-5.14, 5.8, 7.28], [-2.56, 3.31, 7.29], [3.87, 8.18, 7.82], [1.29, 8.19, 7.82], [-2.56, 6.25, 8.74], [0.01, 10.12, 8.74], [-2.56, 1.86, 10.16], [0.01, 7.23, 10.16], [-3.86, 4.55, 9.93], [-1.28, 4.55, 9.93], [0.01, 10.05, 11.35], [-2.57, 6.32, 11.36], [-5.15, 5.46, 12.64], [-2.57, 3.64, 12.64], [3.86, 8.19, 12.64], [1.29, 8.19, 12.64], [-2.6, 6.39, 13.91], [0.01, 9.98, 13.94], [-2.53, 1.87, 15.3], [0.05, 7.18, 15.27], [-3.9, 4.55, 15.21], [-1.34, 4.62, 15.2], [0.03, 9.93, 16.52], [-2.67, 6.36, 16.45], [-5.51, 5.72, 17.65], [-2.94, 3.7, 18.04], [3.89, 8.09, 17.69], [1.47, 7.95, 17.74], [-2.89, 6.41, 18.96], [0.4, 9.05, 19.43], [-8.1, 7.5, 31.24], [-0.22, 10.99, 31.04], [-1.18, 8.59, 30.75], [-4.08, 5.94, 30.95], [-3.61, 8.43, 30.67], [-2.58, 10.83, 30.68], [-6.58, 5.79, 30.37], [-6.05, 8.37, 30.42], [-3.96, 13.06, 29.88], [-4.79, 10.51, 29.85], [-2.18, 6.78, 29.38], [-4.66, 6.91, 28.72], [-5.56, 4.36, 28.61], [-3.14, 8.98, 28.34], [-2.97, 11.59, 28.21], [-6.99, 6.77, 28.14], [-5.8, 9.07, 27.92], [-0.48, 8.03, 27.83], [-3.23, 5.48, 27.43], [1.05, 10.12, 27.36], [-1.48, 10.12, 26.82], [-4.0, 10.14, 26.3], [-4.88, 7.54, 26.25], [-2.46, 12.22, 25.88], [-7.48, 7.54, 25.76], [-6.28, 9.94, 25.61], [0.05, 8.7, 25.46], [-4.96, 4.01, 25.34], [-2.58, 8.66, 24.96], [-3.44, 6.1, 24.88], [-5.92, 6.14, 24.39], [-8.47, 6.12, 23.86], [-4.18, 10.74, 23.78], [-7.0, 8.18, 23.33], [-1.63, 7.14, 23.24], [-0.46, 9.47, 23.13], [-4.4, 4.61, 22.94], [-4.26, 7.2, 22.75], [-1.8, 11.93, 22.67], [-2.76, 9.27, 22.42], [-5.32, 9.36, 21.9], [-2.49, 5.62, 21.26], [-8.71, 6.56, 21.32], [-1.29, 7.83, 20.59], [-0.89, 10.47, 20.93], [-4.71, 5.42, 20.56], [-3.76, 8.09, 20.43], [-3.72, 10.95, 20.86], [-6.17, 7.79, 20.15], [-7.09, 5.27, 20.21], [-2.95, 3.86, 31.24], [4.92, 7.36, 31.04], [-6.32, 12.23, 30.75], [1.06, 2.3, 30.95], [1.53, 4.79, 30.67], [2.57, 7.19, 30.68], [-1.43, 2.15, 30.37], [-0.9, 4.73, 30.42], [1.19, 9.42, 29.88], [0.35, 6.87, 29.85], [-7.32, 10.42, 29.38], [0.49, 3.27, 28.72], [-0.41, 0.73, 28.61], [2.01, 5.35, 28.34], [2.17, 7.95, 28.21], [-1.85, 3.13, 28.14], [-0.66, 5.44, 27.92], [-5.62, 11.67, 27.83], [-8.37, 9.12, 27.43], [-4.1, 13.76, 27.36], [3.67, 6.48, 26.82], [1.15, 6.5, 26.3], [0.26, 3.9, 26.25], [2.68, 8.58, 25.88], [-2.33, 3.9, 25.76], [-1.14, 6.3, 25.61], [-5.09, 12.34, 25.46], [0.19, 0.38, 25.34], [2.56, 5.04, 24.97], [1.71, 2.45, 24.89], [-0.78, 2.46, 24.36], [-3.32, 2.44, 23.84], [0.96, 7.12, 23.78], [-1.82, 4.54, 23.38], [-6.79, 10.78, 23.27], [-5.62, 13.11, 23.1], [0.68, 0.98, 22.87], [0.92, 3.56, 22.8], [3.3, 8.31, 22.51], [2.35, 5.66, 22.45], [-0.12, 5.75, 21.89], [-7.84, 9.39, 21.26], [-3.57, 2.89, 21.29], [-6.43, 11.49, 20.75], [4.16, 6.7, 20.87], [0.49, 1.22, 19.94], [1.39, 4.35, 20.46], [1.43, 7.16, 20.58], [-1.0, 3.69, 20.68], [-2.04, 1.5, 19.94]], "largest_force_eV_per_A": 0.016}, "notes_on_the_results": {"warnings": ["Alone, the slab of LaNi₂ has rearranged, moving an atom of La by 3.4 Å. Its bare levels are that slab's, and the work is measured against it."]}, "run_times": ["structure search with the learned potential PET-MAD and D3 (190 atoms): 744 s on 16 vCPUs (AMD EPYC).", "r²SCAN+rVV10 relaxation of a slab in our DFT code, 6 runs (100 to 190 atoms): 133 to 638 s each on 16 vCPUs (AMD EPYC).", "r²SCAN+rVV10 single point of a slab in our DFT code, 3 runs (190 atoms): 369 to 517 s each on 60 vCPUs (AMD EPYC, Intel Xeon).", "r²SCAN+rVV10 relaxation of a slab in our DFT code (90 atoms): 1,426 s on 16 vCPUs (AMD EPYC).", "r²SCAN+rVV10 single point of a slab in our DFT code (90 atoms): 1,735 s on 16 vCPUs (AMD EPYC).", "r²SCAN+rVV10 single point of a slab in our DFT code, 3 runs (100 atoms): 87 to 257 s each on 16 vCPUs (AMD EPYC, Intel Xeon)."]}